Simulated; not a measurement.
{"reaction": "SnMe3(OiPr) → SnMe3 + OiPr", "what": "Loss of OiPr from isopropoxotrimethyltin as a radical, in the gas", "ligands": {"Me": "methyl", "OiPr": "isopropoxo"}, "about": "Each species is calculated as one uncharged molecule in vacuum, in its lowest form found, whatever its form in a real solid, liquid or vapour. Molecules are chosen to fill series, and some have never been made.", "series": ["Loss of OiPr from MMe3(OiPr) as a radical, in the gas", "Loss of X from SnMe3X as a radical, in the gas", "Loss of OiPr from Sn(OiPr)Z3 as a radical, in the gas"], "method": {"program": "The DFT code, in Gaussian basis sets, with all electrons and scalar relativity (X2C).", "structures": "Shapes, conformers and spins were searched with the learned potential OrbMol-v2. The lowest few of each spin were then relaxed in PBE0-D3(BJ), which also gave the harmonic vibrations. That used x2c-TZVPPall on C and H, and the energies' basis on other atoms.", "energies": "Single points on those structures, each with a search for lower electronic states, in x2c-TZVPPall (quadruple zeta from K on) with added diffuse functions, and with no counterpoise correction. Open shells are unrestricted, and so is a singlet where that lowers it. Each species has the spin that is lowest in ωB97M-V, which is the main method. ωB97M(2) is a double hybrid.", "CCSD(T)": "On restricted Hartree–Fock orbitals, in x2c-TZVPPall, plus MP2's change on going to x2c-QZVPPall with added diffuse functions. Hf to Hg instead have cc-pwCVTZ-PP and cc-pwCVQZ-PP, with core potentials. The valence is correlated, with any shells just under it, and the rest is frozen. It isn't extrapolated to a complete basis.", "thermal_terms": "An ideal gas at 1 bar, of rigid rotors with PBE0-D3(BJ)'s unscaled harmonic vibrations. The entropy of modes under about 100 cm⁻¹ is damped by Grimme's formula. Only one conformer counts, so entropies and free energies of floppy molecules are rough. All the methods share these terms, and the spin–orbit shift.", "charges_and_bond_orders": "Intrinsic charges and spin populations come from the DFT code's own form of intrinsic atomic orbitals, and bond orders are Wiberg–Mayer indices in similar orbitals.", "spin_orbit_coupling": "Its shift is that of self-consistent two-component PBE0, in a triple-zeta basis with spin–orbit core potentials on heavy atoms. A light degenerate radical has its first-order lowering instead, and a free F, Cl or Br atom has its hydride's shift plus that lowering (an atom's from the DFT code's built-in PBE atom)."}, "check_against_measurements": "This reaction counts as unchecked, as the check had too few cases like it. On 36 measured main-group bond enthalpies (nearly all to H, halogens or alkyls, and none of them to Ga or In), ωB97M-V is off by a mean of 10 kJ/mol (3.1%), and passes the marks that were set beforehand.", "check_of_the_search": "Of 139 random reactions that were searched again, with 2.5 times the effort and other random starts, 0 of 263 species and 2 of 32 saddles came out over 4 kJ/mol lower. The largest fall in a barrier was 41 kJ/mol (13%). The reaction enthalpies moved by a mean of 0.1 kJ/mol (0.04%). That leaves out 1 whose repeat hadn't ended.", "products_less_reactants": {"enthalpy_at_298_K_kJ_per_mol": {"ωB97M-V": 347.8, "PBE0-D3(BJ)": 330.6, "r²SCAN-D4": 325.5, "ωB97M(2)": 357.0, "CCSD(T)": 359.3}, "agreement": "The 5 values agree on its sign. They span 34 kJ/mol, or 10% of ωB97M-V's.", "its_parts_kJ_per_mol": {"ωB97M-V electronic energy": 359.1, "spin–orbit shift": -0.4, "PBE0-D3(BJ) zero-point energy": -11.2, "heating to 298 K": 0.3}, "PBE0-D3(BJ)_entropy_at_298_K_J_per_mol_K": 174, "ωB97M-V_Gibbs_energy_at_1_bar_kJ_per_mol": {"298 K": 296, "500 K": 258, "700 K": 220}, "D3(BJ)_dispersion's_part_of_PBE0's_value_kJ_per_mol": 13.7}, "the_broken_bond_in_PBE0-D3(BJ)": {"ligand": "OiPr", "distances_Å": {"Sn–O": 1.986}, "bond_order": 0.69, "relaxed_force_constant_N_per_m": 290, "ligand's_intrinsic_charge_e": -0.51, "ligand's_Bader_charge_e": -0.68, "electronic_energy_to_part_the_unrelaxed_fragments_kJ_per_mol": 354, "their_relaxation_afterwards_kJ_per_mol": {"the rest": -7, "the ligand": -5}}, "ceilings_on_the_rate": {"method": "A rough ceiling, as no path was searched: the equilibrium constant, times the rate at which the two products would rejoin if every collision of hard spheres 5 Å across did so, and at most kT/h. A barrier to rejoining, a change of spin or the need to line up makes the real rate lower, perhaps by powers of ten. It's the forward rate alone, in the high-pressure limit, so a small molecule at a reactor's pressure can be far slower, and a surface far faster. The rates aren't checked against measurements, and an error of 10 kJ/mol changes one 8-fold at 300 °C. The methods share their entropies, whose error can be tenfold too, and isn't in the spread.", "200 °C": {"log10_of_the_rate_per_s": {"ωB97M-V": -19.3, "PBE0-D3(BJ)": -17.4, "r²SCAN-D4": -16.8, "ωB97M(2)": -20.3, "CCSD(T)": -20.5}, "spread_across_methods_in_powers_of_ten": 3.7, "in_ωB97M-V": {"set_by": "the products' parting", "ΔH_kJ_per_mol": 346, "log10_of_the_prefactor_of_exp(−ΔH/RT)_per_s": 19.0}}, "300 °C": {"log10_of_the_rate_per_s": {"ωB97M-V": -12.5, "PBE0-D3(BJ)": -11.0, "r²SCAN-D4": -10.5, "ωB97M(2)": -13.4, "CCSD(T)": -13.6}, "spread_across_methods_in_powers_of_ten": 3.1, "in_ωB97M-V": {"set_by": "the products' parting", "ΔH_kJ_per_mol": 345, "log10_of_the_prefactor_of_exp(−ΔH/RT)_per_s": 18.9}}, "400 °C": {"log10_of_the_rate_per_s": {"ωB97M-V": -7.8, "PBE0-D3(BJ)": -6.5, "r²SCAN-D4": -6.1, "ωB97M(2)": -8.5, "CCSD(T)": -8.7}, "spread_across_methods_in_powers_of_ten": 2.6, "in_ωB97M-V": {"set_by": "the products' parting", "ΔH_kJ_per_mol": 344, "log10_of_the_prefactor_of_exp(−ΔH/RT)_per_s": 18.9}}}, "species": [{"species": "SnMe3(OiPr)", "name": "isopropoxotrimethyltin", "formula": "C6H16OSn", "spin": "singlet", "starts_relaxed": {"by the learned potential": 32, "by DFT, until clearly higher": 3}, "in_PBE0-D3(BJ)": {"bonds_to_the_centre": [{"ligand": "Me", "count": 3, "distances_Å": {"Sn–C": 2.141}, "bond_order": 0.86, "relaxed_force_constant_N_per_m": 214, "ligand's_intrinsic_charge_e": -0.29}, {"ligand": "OiPr", "count": 1, "distances_Å": {"Sn–O": 1.986}, "bond_order": 0.69, "relaxed_force_constant_N_per_m": 290, "ligand's_intrinsic_charge_e": -0.51}], "angles_degrees": {"C–Sn–C": [112, 113, 114], "C–Sn–O": [102, 107]}, "centre's_charge_e": {"intrinsic": 1.37, "Bader": 1.81}, "dipole_moment_D": 1.85, "highest_filled_level_eV": -6.96, "orbital_gap_eV": 6.53, "zero_point_energy_kJ_per_mol": 539.4, "entropy_at_298_K_J_per_mol_K": 499, "strongest_harmonic_infrared_bands_[cm⁻¹,km/mol]": [[541, 60], [778, 139], [1009, 85], [1169, 102], [1191, 52]], "atoms_Å": "Sn 0.000 0.000 0.000; C 1.563 -1.454 0.170; H 1.161 -2.461 0.063; H 2.058 -1.370 1.136; H 2.295 -1.280 -0.618; C -1.211 0.140 1.763; H -0.588 0.327 2.637; H -1.760 -0.789 1.918; H -1.925 0.956 1.657; C -1.115 -0.213 -1.807; H -1.603 -1.186 -1.847; H -0.443 -0.118 -2.659; H -1.871 0.569 -1.866; C 1.619 3.941 0.302; C 1.201 2.590 0.847; C 2.302 1.970 1.692; O 0.861 1.772 -0.246; H 1.858 4.636 1.111; H 0.817 4.369 -0.301; H 2.500 3.829 -0.333; H 0.320 2.742 1.494; H 2.584 2.626 2.519; H 1.983 1.016 2.122; H 3.185 1.785 1.076"}}, {"species": "SnMe3", "name": "trimethyltin", "formula": "C3H9Sn", "spin": "doublet", "⟨S²⟩_in_ωB97M-V": 0.752, "starts_relaxed": {"by the learned potential": 16, "by DFT, until clearly higher": 1}, "in_PBE0-D3(BJ)": {"bonds_to_the_centre": [{"ligand": "Me", "count": 3, "distances_Å": {"Sn–C": 2.164}, "bond_order": 0.91, "relaxed_force_constant_N_per_m": 194, "ligand's_intrinsic_charge_e": -0.28}], "angles_degrees": {"C–Sn–C": [108]}, "centre's_charge_e": {"intrinsic": 0.84, "Bader": 1.14}, "centre's_intrinsic_spin_population": 0.81, "dipole_moment_D": 0.38, "highest_filled_level_eV": -5.3, "orbital_gap_eV": 2.93, "zero_point_energy_kJ_per_mol": 280.2, "entropy_at_298_K_J_per_mol_K": 373, "strongest_harmonic_infrared_bands_[cm⁻¹,km/mol]": [[513, 70], [776, 134], [3052, 39], [3145, 23], [3166, 16]], "atoms_Å": "Sn 0.000 0.000 0.000; C 1.465 -0.328 1.559; H 2.473 -0.183 1.174; H 1.284 0.391 2.361; H 1.377 -1.337 1.961; C -1.965 -0.223 0.880; H -2.063 0.494 1.698; H -2.096 -1.230 1.273; H -2.740 -0.026 0.140; C 0.196 2.050 -0.667; H -0.552 2.279 -1.426; H 0.046 2.709 0.191; H 1.188 2.225 -1.080"}}, {"species": "OiPr", "name": "isopropoxyl radical", "formula": "C3H7O", "smiles": "CC(C)[O]", "spin": "doublet", "⟨S²⟩_in_ωB97M-V": 0.754}], "run_times": ["search over shapes, conformers and spins, with the learned potential OrbMol-v2, 3 runs (11 to 24 atoms): 14 to 259 s each on 4 vCPUs (AMD EPYC).", "PBE0-D3(BJ) relaxations and vibrations, in the DFT code (24 atoms): 443 s on 8 vCPUs (AMD EPYC).", "single points in four functionals, with PBE0's charges and bond orders, in the DFT code (24 atoms): 176 s on 8 vCPUs (AMD EPYC).", "PBE0-D3(BJ) relaxations and vibrations, in the DFT code, 2 runs (11 to 13 atoms): 35 to 248 s each on 4 vCPUs (AMD EPYC).", "single points in four functionals, with PBE0's charges and bond orders, in the DFT code, 2 runs (11 to 13 atoms): 49 to 102 s each on 4 vCPUs (AMD EPYC).", "PBE0 single points without and with spin–orbit coupling, in the DFT code (24 atoms): 17 s on 8 vCPUs (AMD EPYC).", "CCSD(T) in a triple-zeta basis, and MP2 in a quadruple-zeta one, in the DFT code (24 atoms): 515 s on 32 vCPUs (AMD EPYC).", "PBE0 single points without and with spin–orbit coupling, in the DFT code, 2 runs (11 to 13 atoms): 33 to 35 s each on 4 vCPUs (AMD EPYC).", "CCSD(T) in a triple-zeta basis, and MP2 in a quadruple-zeta one, in the DFT code (13 atoms): 183 s on 16 vCPUs (AMD EPYC).", "CCSD(T) in a triple-zeta basis, and MP2 in a quadruple-zeta one, in the DFT code (11 atoms): 95 s on 8 vCPUs (AMD EPYC).", "PBE0-D3(BJ) single points of the two unrelaxed fragments, in the DFT code (11 atoms): 10 s on 8 vCPUs (AMD EPYC)."]}